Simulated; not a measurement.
{"formula": "MgNi2In", "space_group": "Fm-3m", "property": "relaxed structure and formation energy", "method": {"name": "r²SCAN", "program": "dft", "known_error": "On alloys and other crystals with few anions or none in our tests, it missed measured formation enthalpies by 0.05 eV per atom and volumes by 1.5% on average."}, "notes": ["A learned potential took the relaxation's first steps, and DFT finished it. No distortion of lower symmetry was looked for, except any that an order of spins or orbitals brings, so the crystal may be unstable against one.", "The hull is built from a list of measured and predicted phases of these elements, in the same method. Most of those were relaxed by a learned potential and then loosely by DFT, which in a few left the potential's cell as it was.", "In our tests the cohesive energies of 22 transition metals missed by 0.4 eV per atom on average, and a compound carries its elements' errors in proportion.", "The states at the Fermi level are averaged over about 0.1 eV.", "The formation energy is relative to hcp Mg, ferromagnetic fcc Ni and tetragonal In.", "Our list of phases has no other structure of this formula, so none was compared."], "values": {"formation_energy_eV_per_atom": -0.185, "energy_above_hull_meV_per_atom": 15, "cohesive_energy_eV_per_atom": 3.54, "band_gap_eV": 0.0, "states_at_fermi_level_per_eV_per_atom": 0.57, "unenhanced_sommerfeld_coefficient_mJ_per_K2_per_mol_of_atoms": 1.34, "density_g_per_cm3": 7.44, "volume_Å3_per_atom": 14.31, "magnetic_order": "none", "dimensions_of_bonding": 3, "is_polar": false, "nearest_neighbours_Å": {"Mg–Ni": 2.65, "Ni–In": 2.65}, "neighbours": {"Mg": "8 Ni at 2.65 Å and 6 In at 3.06 Å", "Ni": "4 In at 2.65 Å, 4 Mg at 2.65 Å and 6 Ni at 3.06 Å", "In": "8 Ni at 2.65 Å and 6 Mg at 3.06 Å"}, "lowest_mixture_of_other_formulas": [{"formula": "MgNi2", "space_group": "P6_3/mmc", "share_of_atoms": 0.375, "formation_energy_eV_per_atom": -0.167, "structure_is_from": "the Materials Project"}, {"formula": "MgNiIn", "space_group": "Fddd", "share_of_atoms": 0.375, "formation_energy_eV_per_atom": -0.218, "structure_is_from": "Alexandria"}, {"formula": "NiIn", "space_group": "P6/mmm", "share_of_atoms": 0.25, "formation_energy_eV_per_atom": -0.222, "structure_is_from": "the Materials Project"}], "energy_above_that_mixture_meV_per_atom": 15}, "structure": {"cell": {"a": 6.118}, "sites": [["Mg", "4a", 0, 0, 0], ["Ni", "8c", 0.25, 0.25, 0.25], ["In", "4b", 0.5, 0.5, 0.5]], "relaxed_in": "r²SCAN", "before_relaxation": {"source": "a calculated one from the Materials Project", "space_group": "Fm-3m", "cell": {"a": 6.119}, "sites": [["Mg", "4a", 0, 0, 0], ["Ni", "8c", 0.25, 0.25, 0.25], ["In", "4b", 0.5, 0.5, 0.5]]}}, "notes_on_the_results": {"notes": ["The relaxed crystal is itself among the listed phases, one from the Materials Project, and the Materials Project or the COD lists a sample in its space group.", "No lower state came from starting with parallel or opposed spins."]}, "run_times": {"relaxation_and_ground_state": ["r²SCAN single point, 10 runs: from 3 s (4 atoms, 8×8×8 k-mesh, light settings) to 40 s (8 atoms, 256 k-points, spin-polarised, light settings) on 4 vCPUs, summing to 2.4 min.", "r²SCAN relaxation, 2 runs (4 atoms, 9×9×9 k-mesh, spin-polarised, 4 steps): 7 to 14 s each on 16 vCPUs.", "r²SCAN relaxation (4 atoms, 15×15×15 k-mesh, 3 steps): 15 s on 4 vCPUs (Intel Xeon 6975P-C).", "r²SCAN single point with band energies (4 atoms, 9×9×9 k-mesh, bands at 132 k-points): 3 s on 4 vCPUs (AMD EPYC 9R45).", "Together these used 16 vCPU-minutes."]}}